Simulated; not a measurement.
{"formula": "MgPt6Ge", "space_group": "P4/mmm", "property": "electric field gradients and quadrupole couplings", "method": {"name": "r²SCAN", "program": "dft", "known_error": "These runs use's own PAW data, which differ from the ground state's."}, "notes": ["The gradients are for atoms at rest. Vzz is the tensor's principal value of largest size. A coupling is the size of eQVzz/h, for the isotope's tabulated quadrupole moment Q (Stone, IAEA, INDC(NDS)-0833, 2021). A site's number counts its element's sites in the structure's order.", "Spin–orbit coupling is left out, which can move the gradients at and beside Pt. In our tests it moved some heavy elements' by next to nothing, and Bi's in Bi₂Se₃ by over half."], "caution": "Some of these results are doubtful; see the notes after them.", "values": {"sites": {"Mg": {"Vzz_1e21_V_per_m2": 0.07, "asymmetry": 0.0, "isotope": "25Mg", "quadrupole_coupling_size_MHz": 0.327, "highest_NQR_line_MHz": 0.098}, "Pt1": {"Vzz_1e21_V_per_m2": -6.07, "asymmetry": 0.0, "Vzz_axis": "along c"}, "Pt2": {"Vzz_1e21_V_per_m2": -18.3, "asymmetry": 0.0, "Vzz_axis": "along c"}, "Pt3": {"Vzz_1e21_V_per_m2": -12.2, "asymmetry": 0.0, "Vzz_axis": "at right angles to c"}, "Ge": {"Vzz_1e21_V_per_m2": 0.35, "asymmetry": 0.0, "isotope": "73Ge", "quadrupole_coupling_size_MHz": 1.64, "highest_NQR_line_MHz": 0.273}}}, "structure": {"cell": {"a": 3.919, "c": 7.885}, "sites": [["Mg", "1a", 0, 0, 0], ["Pt", "1c", 0.5, 0.5, 0], ["Pt", "1d", 0.5, 0.5, 0.5], ["Pt", "4i", 0, 0.5, 0.2501], ["Ge", "1b", 0, 0, 0.5]], "relaxed_in": "r²SCAN", "starting_structure": "a calculated one from the Alexandria database"}, "ground_state": {"method": "r²SCAN", "program": "dft", "energy_above_hull_meV_per_atom": 36, "magnetic_order": "none"}, "notes_on_the_results": {"notes": ["By Löwdin's projections in the DFT code, Pt1's d orbitals hold 9.07 electrons, and dxy + dx²−y² − (dxz + dyz)/2 − dz² is +0.16, with z along the axis of Vzz; Pt2's d orbitals hold 8.98 electrons, and dxy + dx²−y² − (dxz + dyz)/2 − dz² is +0.03, with z along the axis of Vzz; Pt3's d orbitals hold 9.03 electrons, and dxy + dx²−y² − (dxz + dyz)/2 − dz² is +0.09, with z along the axis of Vzz. These counts move charge from anions to cations, so they compare only between sites with like neighbours, and to about 0.03 electron. A positive imbalance makes Vzz more positive, but uneven p orbitals, which aren't counted, often outweigh it.", "The gradient at Pt1, Pt2 and Pt3 is what is left of large parts that cancel.", "At Mg and Ge, a coarser mesh of k-points may change the gradient by up to a quarter, or by 0.04 × 10²¹ V/m² where it is small.", "We haven't compared a gradient at Pt1, Pt2 and Pt3 with measurement, so the known error doesn't cover it."]}, "run_times": {"this_property": ["r²SCAN single point with electric field gradients (8 atoms, 3,150 k-points): 60 s on 4 vCPUs (Intel Xeon).", "r²SCAN single point with electric field gradients on a coarser k-mesh as a check (8 atoms, 1,536 k-points): 77 s on 4 vCPUs (Intel Xeon).", "r²SCAN single point (8 atoms, 810 k-points): 22 s on 4 vCPUs (AMD EPYC).", "Together these used 11 vCPU-minutes."]}}